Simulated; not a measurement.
{"material": "amorphous Si₈₂Zr₁₈ oxide", "family": "silicate glasses and oxynitrides", "design": {"base": "Si", "second": "Zr", "second_percent": 18, "third": null, "third_percent": 0, "fourth": null, "fourth_percent": 0, "nitrogen": 0}, "nominal_atomic_percent": {"O": 66.67, "Si": 27.33, "Zr": 6.0}, "method": "One cell of this glass, which learned potentials quenched from the melt and DFT then relaxed. One cell's values scatter about the glass's. Springs kept the hot anions from pairing. So fast a quench leaves more disorder than a real glass has, and the composition may really crystallise or unmix. VASP then calculated the cells in r²SCAN+rVV10 at one k-point, without spin. A cell counts as relaxed if no force is over 0.15 eV/Å. A learned potential proposes how the ions follow a strain or a field, and directions in which it slides are pinned. That can leave one cell's modulus a fifth too high. The moduli are Voigt's averages, an upper bound. Neighbours are counted within 1.32 times the cation's usual distance to its three nearest anions, and their means are over the cations. The mean bond length averages each kind of bond's median. The formation energy is from the elements' crystals and molecules, whose runs had their own cutoff and k-meshes, with no correction. The electrons' responses are plain r²SCAN's. The spectrum is of independent electrons on a finer mesh, with the empty bands raised by HSE06's shift. Tauc's line is fitted where α is 30,000 to 200,000 per cm, and no gap is given where it ends well below the cells' lowest transitions. The index is at 633 nm, from ε∞ in a finite field, with that spectrum's dispersion.", "check_against_measurements": {"summary": "Against measurements on dense films and bulk glasses of oxides and oxynitrides, this method's mean error, and its root-mean-square error in a change, were: density 1% low and 5% (45 cases); Young's modulus 18% low and 21% (29 cases); index 1% high and 3% (34 cases); dielectric constant κ 3% low and 37% (76 cases); Tauc gap 13% low and 23% (31 cases, and 1 with no value). Over amorphous materials of all sorts, they were 1% high and 2% for 50 bond lengths, and 1% high and 13% for 53 coordination numbers. No formation energy or thermal conductivity was compared.", "properties": {"density": {"bar": "met", "least_change_taken_as_resolved": "12%"}, "Young's modulus": {"bar": "missed, with an error in a change of 21% (23% among films), against a bar of 11% and 64% for predicting no change", "least_change_taken_as_resolved": "26%"}, "refractive index": {"bar": "missed, with an error in a change of 4.1% among films, against a bar of 3.5% and 19% for predicting no change", "least_change_taken_as_resolved": "7%"}, "dielectric constant κ": {"bar": "missed, with an error in a change of 37% (45% among films), against a bar of 15% and 90% for predicting no change", "least_change_taken_as_resolved": "57%"}, "Tauc gap": {"bar": "missed, with an error in a change of 23%, against a bar of 9% and 39% for predicting no change", "least_change_taken_as_resolved": "26%"}, "mean bond length": {"bar": "missed, with an error in a change of 2.7% among films, against a bar of 2% and 22% for predicting no change", "least_change_taken_as_resolved": "4%"}, "mean coordination number": {"bar": "missed, with an error in a change of 13% (15% among films), against a bar of 10% and 69% for predicting no change", "least_change_taken_as_resolved": "17%"}}}, "atoms_in_the_cell": {"O": 66, "Si": 27, "Zr": 6}, "density_g_per_cm3": 2.708, "youngs_modulus_gpa": 53.907, "mean_coordination": 4.091, "mean_bond_length_angstrom": 1.693, "formation_energy_ev_per_atom": -3.076, "static_dielectric_constant": 5.402, "refractive_index": 1.573, "tauc_gap_ev": 6.046, "bulk_modulus_gpa": 37.457, "shear_modulus_gpa": 21.389, "electronic_dielectric_constant": 2.436, "hse06_gap_between_levels_at_gamma_ev": 5.814, "failures": [], "structure_from_the_learned_potential": {"cubic_cell_side_angstrom": 11.36, "positions_angstrom": {"O": [[2.746, 8.356, 6.43], [5.156, 2.608, 9.475], [9.711, 3.22, 7.816], [0.808, 11.082, 9.401], [0.125, 5.123, 3.507], [4.054, 6.134, 6.364], [5.946, 1.946, 7.179], [6.661, 6.681, 7.156], [10.707, 4.786, 5.949], [8.805, 9.737, 2.893], [4.375, 10.508, 6.581], [5.521, 4.54, 7.79], [8.533, 8.493, 0.123], [8.001, 0.906, 2.548], [1.352, 7.265, 10.502], [1.55, 6.163, 5.503], [1.863, 10.525, 2.8], [10.375, 9.326, 9.895], [9.674, 6.265, 11.165], [6.06, 8.747, 2.31], [6.357, 11.238, 4.395], [2.406, 8.89, 0.847], [0.968, 3.21, 7.396], [8.236, 1.724, 9.445], [11.351, 4.551, 0.9], [8.689, 0.904, 5.027], [5.632, 8.18, 4.805], [2.118, 2.008, 9.439], [3.763, 2.692, 1.141], [7.194, 10.758, 7.44], [11.15, 8.741, 0.889], [10.817, 10.726, 4.987], [3.475, 2.955, 7.396], [6.708, 4.416, 2.661], [7.362, 6.393, 1.099], [2.045, 0.679, 7.136], [3.394, 9.566, 9.216], [2.239, 2.133, 3.199], [10.595, 7.282, 4.741], [6.936, 10.671, 0.933], [0.625, 9.265, 7.66], [5.719, 8.514, 8.642], [7.357, 6.696, 9.833], [5.238, 8.899, 11.167], [5.548, 10.984, 9.722], [6.081, 4.884, 5.23], [10.729, 1.213, 3.226], [4.281, 10.524, 1.622], [10.849, 1.833, 9.745], [9.803, 10.681, 7.844], [5.307, 4.95, 0.442], [9.435, 3.833, 10.44], [5.153, 6.42, 2.701], [2.345, 4.551, 2.193], [2.022, 6.357, 8.084], [1.086, 1.084, 0.351], [6.707, 2.481, 4.317], [2.781, 4.988, 10.207], [0.212, 5.126, 9.667], [4.396, 3.586, 3.625], [9.521, 10.817, 0.679], [10.856, 2.086, 5.686], [3.581, 8.512, 3.19], [1.141, 6.779, 1.755], [8.412, 9.309, 5.832], [8.306, 8.474, 8.244]], "Si": [[10.53, 4.928, 10.896], [11.1, 10.079, 8.678], [2.576, 6.786, 6.603], [9.907, 9.351, 0.056], [7.399, 1.065, 4.059], [2.126, 2.139, 7.76], [5.639, 9.753, 1.131], [6.118, 5.571, 1.695], [0.884, 5.231, 2.094], [3.019, 9.622, 2.152], [7.001, 7.532, 8.495], [1.626, 5.945, 9.579], [8.306, 10.863, 1.793], [0.888, 1.17, 10.13], [4.918, 9.493, 9.686], [10.289, 0.911, 4.758], [8.527, 9.821, 7.383], [3.222, 3.24, 2.58], [8.203, 6.932, 11.209], [4.993, 3.036, 7.872], [5.556, 5.621, 6.575], [9.542, 2.655, 9.33], [10.883, 3.352, 6.692], [1.165, 7.904, 0.609], [0.057, 5.878, 4.953], [5.956, 3.855, 3.982], [5.095, 7.919, 3.316]], "Zr": [[5.952, 9.918, 5.777], [2.551, 10.048, 7.476], [4.111, 3.73, 10.886], [6.606, 0.926, 8.74], [1.058, 0.88, 2.306], [9.835, 9.112, 4.458]]}}, "structure_relaxed_by_dft": {"cubic_cell_side_angstrom": 11.314, "positions_angstrom": {"O": [[2.725, 8.324, 6.325], [5.146, 2.615, 9.438], [9.656, 3.179, 7.802], [0.817, 11.064, 9.366], [0.121, 5.065, 3.474], [4.058, 6.112, 6.347], [5.953, 1.935, 7.149], [6.671, 6.69, 7.097], [10.659, 4.749, 5.932], [8.769, 9.729, 2.874], [4.397, 10.465, 6.593], [5.562, 4.536, 7.737], [8.468, 8.488, 0.106], [7.954, 0.941, 2.544], [1.32, 7.257, 10.438], [1.568, 6.092, 5.447], [1.839, 10.467, 2.849], [10.336, 9.306, 9.851], [9.646, 6.269, 11.149], [6.036, 8.709, 2.312], [6.316, 11.166, 4.355], [2.375, 8.879, 0.842], [0.968, 3.204, 7.395], [8.225, 1.655, 9.457], [11.314, 4.504, 0.864], [8.635, 0.871, 5.04], [5.608, 8.108, 4.8], [2.163, 2.016, 9.42], [3.754, 2.628, 1.159], [7.167, 10.716, 7.422], [11.082, 8.722, 0.899], [10.778, 10.661, 4.998], [3.488, 2.972, 7.357], [6.672, 4.36, 2.61], [7.316, 6.369, 1.089], [2.057, 0.69, 7.102], [3.351, 9.468, 9.154], [2.19, 2.139, 3.229], [10.562, 7.226, 4.729], [6.893, 10.651, 0.927], [0.626, 9.22, 7.624], [5.716, 8.489, 8.606], [7.345, 6.66, 9.779], [5.204, 8.851, 11.13], [5.462, 10.949, 9.684], [6.086, 4.903, 5.173], [10.638, 1.185, 3.22], [4.253, 10.495, 1.636], [10.846, 1.887, 9.762], [9.786, 10.68, 7.8], [5.246, 4.916, 0.408], [9.345, 3.84, 10.399], [5.114, 6.369, 2.676], [2.349, 4.523, 2.147], [2.007, 6.354, 8.026], [1.141, 1.069, 0.377], [6.676, 2.473, 4.342], [2.732, 4.967, 10.157], [0.171, 5.125, 9.591], [4.37, 3.573, 3.632], [9.476, 10.816, 0.662], [10.82, 2.054, 5.687], [3.557, 8.456, 3.177], [1.126, 6.744, 1.728], [8.385, 9.28, 5.797], [8.309, 8.46, 8.216]], "Si": [[10.467, 4.916, 10.839], [11.071, 10.056, 8.641], [2.573, 6.752, 6.544], [9.849, 9.339, 0.052], [7.353, 1.056, 4.058], [2.146, 2.15, 7.735], [5.606, 9.717, 1.135], [6.072, 5.526, 1.658], [0.882, 5.192, 2.061], [2.994, 9.583, 2.158], [7.004, 7.516, 8.451], [1.592, 5.935, 9.515], [8.265, 10.859, 1.781], [0.921, 1.185, 10.113], [4.873, 9.438, 9.646], [10.234, 0.887, 4.764], [8.515, 9.805, 7.347], [3.204, 3.21, 2.584], [8.166, 6.918, 11.165], [5.01, 3.043, 7.83], [5.572, 5.624, 6.526], [9.498, 2.633, 9.325], [10.836, 3.325, 6.689], [1.142, 7.885, 0.595], [0.063, 5.816, 4.921], [5.939, 3.84, 3.958], [5.069, 7.863, 3.304]], "Zr": [[5.957, 9.85, 5.755], [2.55, 9.996, 7.407], [4.037, 3.672, 10.841], [6.572, 0.915, 8.729], [1.035, 0.864, 2.33], [9.81, 9.054, 4.418]]}}, "run_times": ["melt and quench on the learned potential PET-MAD-S 1.6, 4 runs (99 atoms): 9,309 to 10,165 s each on 4 vCPUs (AMD EPYC).", "r²SCAN+rVV10 relaxation in VASP, 6 runs (99 to 102 atoms): 240 to 443 s each on 16 vCPUs (AMD EPYC, Intel Xeon).", "r²SCAN response to a field in VASP, 4 runs (99 atoms): 1,255 to 1,680 s each on 16 vCPUs (AMD EPYC, Intel Xeon).", "r²SCAN response to a field in VASP (again, by damped steps, as the Born charges had missed their sum rule), 3 runs (99 atoms): 1,041 to 1,301 s each on 16 vCPUs (Intel Xeon).", "r²SCAN+rVV10 force constants in VASP, 4 runs (99 atoms): 259 to 692 s each on 16 vCPUs (AMD EPYC, Intel Xeon).", "r²SCAN+rVV10 elastic constants in VASP, 6 runs (99 to 102 atoms): 603 to 1,055 s each on 16 vCPUs (AMD EPYC, Intel Xeon).", "HSE06 levels in VASP, 4 runs (99 atoms): 132 to 212 s each on 16 vCPUs (AMD EPYC, Intel Xeon).", "r²SCAN optical spectrum in VASP, 4 runs (99 atoms): 430 to 635 s each on 16 vCPUs (Intel Xeon).", "melt and quench on the learned potential PET-MAD-S 1.6 (with VASP's single points, to correct its pressure), 2 runs (99 to 102 atoms): 5,628 to 7,734 s each on 4 vCPUs (AMD EPYC)."]}